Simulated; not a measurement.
{"formula": "Ba2SrF8", "space_group": "C2/m", "property": "band gap", "method": {"name": "HSE06, without phonons or spin–orbit coupling", "program": "dft", "known_error": "We have no test on such magnets, and in our tests on 44 magnetic insulators of 3d metals HSE06 missed the measured gap by 0.7 eV on average."}, "notes": ["Whether the gap is direct is judged in the zone of the magnetic cell, which is twice as large as the crystal's primitive cell and folds its bands.", "The remaining notes are on the crystal's structure and ground state.", "r²SCAN can choose the wrong magnetic order, or give one to a crystal that really has none."], "caution": "The crystal's structure or ground state is in some doubt; see the notes after the results.", "structure": {"cell": {"a": 13.458, "b": 4.459, "c": 6.222, "beta": 112.68}, "sites": [["Ba", "4i", 0.3196, 0, 0.3222], ["Sr", "2a", 0, 0, 0], ["F", "4i", 0.1468, 0, 0.4189], ["F", "4i", 0.159, 0, 0.9004], ["F", "4i", 0.3553, 0, 0.8248], ["F", "4i", 0.4874, 0, 0.7543]], "relaxed_in": "r²SCAN", "starting_structure": "a calculated one from the Alexandria database"}, "values": {"band_gap_eV": 2.97, "gap_type": "direct", "least_direct_gap_eV": 2.97, "sizes_of_the_largest_moments_within_atomic_spheres_μB": {"F": 0.57}}, "ground_state": {"method": "r²SCAN", "program": "dft", "energy_above_hull_meV_per_atom": 33, "band_gap_eV": 1.2, "magnetic_order": "antiferromagnetic", "kind_of_order_is_decided_in_this_method": false}, "notes_on_the_results": {"notes": ["The remaining notes are on the crystal's structure and ground state.", "The crystal's relaxation began in space group Immm with 11 atoms in the primitive cell, and didn't keep that symmetry.", "The magnetic order is undecided, since the lowest states are too close to rank with confidence.", "The gap depends on the order: in r²SCAN and on the same k-points, another state, with a net moment of 2.0 μB per formula unit, has a gap that is 0.07 eV narrower."]}, "run_times": {"this_property": ["HSE06 single point with band energies (22 atoms, 25 k-points, bands at 5 k-points, spin-polarised): 35 s on 16 vCPUs (AMD EPYC)."]}}